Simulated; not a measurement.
{"formula": "MgSnP2", "space_group": "I-42d", "property": "relaxed structure and formation energy", "method": {"name": "r²SCAN", "program": "dft", "known_error": "On compounds other than oxides and halides in our tests, it missed measured formation enthalpies by 0.06 eV per atom and volumes by 1.6% on average. Its competing phases and elements may have used one too. Put on one zero, their energies agreed within 0.13 meV per atom in nine of ten, but about one magnetic run in fifty ended in another state."}, "notes": ["A learned potential took the relaxation's first steps, and DFT finished it. No distortion of lower symmetry was looked for, except any that an order of spins or orbitals brings, so the crystal may be unstable against one.", "The values with spin–orbit coupling rest on a further run, with no atom moved. All the others leave it out.", "The hull is built from a list of measured and predicted phases of these elements, in the same method. Most of those were relaxed by a learned potential and then loosely by DFT, which in a few left the potential's cell as it was.", "Our list of phases has no other structure of this formula, so none was compared.", "The relaxed crystal is itself among the listed phases, one from the Materials Project.", "The gap in r²SCAN is typically 20 to 30% too narrow, by our tests."], "values": {"formation_energy_eV_per_atom": -0.415, "energy_above_hull_meV_per_atom": 0, "cohesive_energy_eV_per_atom": 3.35, "band_gap_eV": 1.76, "gap_is_direct": true, "least_direct_gap_eV": 1.76, "density_g_per_cm3": 3.4, "volume_Å3_per_atom": 25.02, "magnetic_order": "none", "formation_energy_with_spin_orbit_eV_per_atom": -0.413, "band_gap_with_spin_orbit_eV": 1.76, "least_direct_gap_with_spin_orbit_eV": 1.76, "dimensions_of_bonding": 3, "is_polar": false, "nearest_neighbours_Å": {"Sn–P": 2.52, "Mg–P": 2.55}, "neighbours": {"Mg": "4 P at 2.55 Å [MgP₄ tetrahedron]", "Sn": "4 P at 2.52 Å [SnP₄ tetrahedron]", "P": "2 Sn at 2.52 Å and 2 Mg at 2.55 Å"}, "lowest_mixture_of_other_formulas": [{"formula": "MgP4", "space_group": "P2_1/c", "share_of_atoms": 0.5, "formation_energy_eV_per_atom": -0.399, "structure_is_from": "the Materials Project"}, {"formula": "Mg3P2", "space_group": "Ia-3", "share_of_atoms": 0.25, "formation_energy_eV_per_atom": -0.824, "structure_is_from": "the Materials Project"}, {"formula": "Sn", "share_of_atoms": 0.25}], "energy_above_that_mixture_meV_per_atom": -10}, "structure": {"cell": {"a": 5.901, "c": 11.496}, "sites": [["Mg", "4a", 0, 0, 0], ["Sn", "4b", 0, 0, 0.5], ["P", "8d", 0.2537, 0.25, 0.125]], "relaxed_in": "r²SCAN", "before_relaxation": {"source": "a calculated one from the Materials Project", "space_group": "I-42d", "cell": {"a": 5.9, "c": 11.488}, "sites": [["Mg", "4a", 0, 0, 0], ["Sn", "4b", 0, 0, 0.5], ["P", "8d", 0.2544, 0.25, 0.125]]}}, "notes_on_the_results": {"notes": ["Through its 4 P, Mg shares corners with 4 Mg (Mg–P–Mg 108°) and 8 Sn. Through its 4 P, Sn shares corners with 8 Mg and 4 Sn (Sn–P–Sn 110°).", "The formation energy is relative to hcp Mg, grey Sn and black P (measured enthalpies usually start from red P or else from white P, which lies higher).", "No moments survive from a start with parallel spins.", "The band gap is direct, at Γ."]}, "run_times": {"relaxation_and_ground_state": ["r²SCAN single point, 3 runs (8 atoms): from 3 s (32 k-points) to 9 s (200 k-points) on 4 vCPUs, summing to 20 s.", "r²SCAN relaxation (8 atoms, 75 k-points, 5 steps): 15 s on 4 vCPUs (Intel Xeon Platinum 8375C).", "r²SCAN single point with band energies, 2 runs (8 atoms, 75 k-points): 9 s (bands at 13 k-points) and 15 s (bands at 49 k-points) on 4 vCPUs (Intel Xeon).", "r²SCAN+SOC single point with band energies (8 atoms, 32 k-points, bands at 9 k-points): 21 s on 4 vCPUs (Intel Xeon Platinum 8259CL).", "Together these used 5.3 vCPU-minutes."]}}